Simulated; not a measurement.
{"formula": "Y2Rh3Ge", "space_group": "R-3m", "property": "plasma frequency and Fermi velocity", "method": {"name": "r²SCAN", "program": "The DFT code and BoltzTraP2 26.3.1", "known_error": "In our tests on 28 metals, its plasma frequencies missed the measured ones by 13% in the median and were mostly too high, most of all in the magnets Fe and FeSn, at 1.7 and 2.6 times the measured."}, "notes": ["BoltzTraP2 interpolated the bands from 580 irreducible k-points. The sums over the Fermi surface are at 300 K, without spin–orbit coupling. The plasma frequency is Drude's, unscreened. All electrons are taken to have one mean free path λ, which isn't calculated. Correlations that make electrons heavier are left out."], "structure": {"cell": {"a": 5.571, "c": 11.824}, "sites": [["Y", "6c", 0, 0, 0.3705], ["Rh", "9d", 0.5, 0, 0.5], ["Ge", "3a", 0, 0, 0]], "relaxed_in": "r²SCAN", "starting_structure": "a calculated one from the Materials Project"}, "values": {"plasma_frequency_eV": 4.36, "rms_fermi_velocity_1e5_m_per_s": 4.97, "resistivity_times_mean_free_path_1e-16_ohm_m2": 13.5, "lowest_plasma_frequency_eV": 3.48, "highest_plasma_frequency_eV": 5.74, "resistivity_times_mean_free_path_along_best_axis_1e-16_ohm_m2": 8.19, "resistivity_times_mean_free_path_along_worst_axis_1e-16_ohm_m2": 20.1}, "ground_state": {"method": "r²SCAN", "program": "dft", "energy_above_hull_meV_per_atom": 0, "magnetic_order": "none"}, "notes_on_the_results": {"notes": ["The plasma frequency is 3.48 eV in the ab plane and 5.74 along c, with a root mean square of 4.36.", "The resistivity times λ is 20.1 × 10⁻¹⁶ Ω m² in the ab plane and 8.19 along c, with a harmonic mean of 13.5."]}, "run_times": {"this_property": ["r²SCAN single point with band energies, 2 runs (6 atoms, 484 k-points): 9 s (bands at 85 k-points) and 14 s (bands at 231 k-points) on 4 vCPUs (AMD EPYC).", "r²SCAN single point with band energies, 3 runs (6 atoms, 484 k-points): from 5 s to 9 s (both of those: bands at 320 k-points) on 16 vCPUs (AMD EPYC), summing to 23 s.", "BoltzTraP2, band interpolation and Boltzmann transport, 3 runs (6 atoms, 5 bands): from 5 s (85 irreducible k-points) to 8 s (231 irreducible k-points) on 4 vCPUs (Intel Xeon), summing to 20 s.", "Together these used 9.0 vCPU-minutes."]}}